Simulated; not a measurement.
{"formula": "Ba2SiS4", "space_group": "P2_1/c", "property": "effective masses", "method": {"name": "r²SCAN+rVV10 without spin–orbit coupling or phonons, as the bare bands' conductivity masses, averaged over each edge's carriers at 300 K", "program": "The DFT code and BoltzTraP2 26.3.1", "known_error": "In our tests against HSE06 with spin–orbit coupling, r²SCAN's mean masses were 8% off for the electrons of 12 semiconductors and 13% off for the holes of nine, which were mostly too light."}, "notes": ["A carrier's mass is the harmonic mean over directions.", "The distance to the next band is the least at one k-point, among the states within 0.1 eV of the edge.", "Values are capped at 50 mₑ. A heavier mass is only rough, and the interpolation's noise can make it far too light.", "Coordinates of k are in the reciprocal axes of the conventional cell.", "The remaining notes are on the crystal's structure and ground state.", "The gap in r²SCAN+rVV10 is typically 20 to 30% too narrow, by our tests."], "caution": "The crystal's structure or ground state is in some doubt; see the notes after the results.", "values": {"electron_mass_mₑ": 2.2, "electron_masses_by_direction_mₑ": {"at 4° from a": 1.3, "along b": 2.3, "at 4° from the normal to the ab plane": 6.1}, "electron_density_of_states_mass_mₑ": 3.7, "effective_density_of_conduction_states_at_300_K_per_cm3": 1.8e+20, "conduction_bottom_at": "zone-boundary point k = (0.5, 0, 0)", "distance_to_the_next_conduction_band_eV": 0.0, "hole_mass_mₑ": 2.3, "hole_masses_by_direction_mₑ": {"along b": 1.6, "along a": 1.6, "normal to the ab plane": "over 50"}, "hole_density_of_states_mass_mₑ": 8.3, "effective_density_of_valence_states_at_300_K_per_cm3": 6e+20, "valence_top_at": "near k = (0.13, 0.17, −0.42)", "distance_to_the_next_valence_band_eV": 0.0}, "structure": {"cell": {"a": 8.234, "b": 8.378, "c": 11.785, "beta": 113.74}, "sites": [["Ba", "4e", 0.0418, 0.1911, 0.3488], ["Ba", "4e", 0.4142, 0.1209, 0.1622], ["Si", "4e", 0.2975, 0.6915, 0.9913], ["S", "4e", 0.1, 0.6294, 0.4538], ["S", "4e", 0.2537, 0.504, 0.0996], ["S", "4e", 0.2757, 0.6066, 0.8163], ["S", "4e", 0.449, 0.2, 0.9086]], "relaxed_in": "r²SCAN+rVV10", "starting_structure": "a guess, made by putting other elements into another crystal's structure, and relaxing or resizing it with learned potentials"}, "ground_state": {"method": "r²SCAN+rVV10", "program": "dft", "energy_above_hull_meV_per_atom": 29, "magnetic_order": "none"}, "notes_on_the_results": {"notes": ["Holes, whose edge lies at a point near k = (0.13, 0.17, −0.42): 1.55 mₑ along b, 1.57 along a and 62 normal to the ab plane, with a harmonic mean of 2.31. Their density-of-states mass, with all bands and valleys, is 8.30 mₑ. At the edge's own wavevector, the next band lies 0.15 eV lower. Among the states within 0.1 eV of the edge, that vertical distance falls to zero.", "The remaining notes are on the crystal's structure and ground state.", "The crystal lies 29 meV per atom above another structure of this formula, one built by analogy with a form of Sr₂SiS₄, in space group P2_1/m.", "Another structure of this formula, one from the Materials Project in space group Pnma, lies 26 meV per atom below the crystal."]}, "run_times": {"this_property": ["r²SCAN+rVV10 single point with band energies, 7 runs (28 atoms, 18 k-points): from 8 s (bands at 2 k-points) to 73 s (bands at 320 k-points) on 16 vCPUs (AMD EPYC), summing to 4.9 min.", "BoltzTraP2, band interpolation and Boltzmann transport (28 atoms, 14 bands, 687 irreducible k-points): 13 s on 4 vCPUs (AMD EPYC).", "Together these used 79 vCPU-minutes."]}}